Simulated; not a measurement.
{"formula": "La3Ir4Si4", "space_group": "Immm", "property": "plasma frequency and Fermi velocity", "method": {"name": "r²SCAN", "program": "The DFT code and BoltzTraP2 26.3.1", "known_error": "In our tests on 28 metals, its plasma frequencies missed the measured ones by 13% in the median and were mostly too high, most of all in the magnets Fe and FeSn, at 1.7 and 2.6 times the measured."}, "notes": ["BoltzTraP2 interpolated the bands from 507 irreducible k-points. The sums over the Fermi surface are at 300 K, without spin–orbit coupling. The plasma frequency is Drude's, unscreened. All electrons are taken to have one mean free path λ, which isn't calculated. Correlations that make electrons heavier are left out."], "values": {"plasma_frequency_eV": 2.87, "rms_fermi_velocity_1e5_m_per_s": 3.47, "resistivity_times_mean_free_path_1e-16_ohm_m2": 22.7, "lowest_plasma_frequency_eV": 1.78, "highest_plasma_frequency_eV": 3.47, "resistivity_times_mean_free_path_along_best_axis_1e-16_ohm_m2": 14.8, "resistivity_times_mean_free_path_along_worst_axis_1e-16_ohm_m2": 52.5}, "structure": {"cell": {"a": 4.14, "b": 4.207, "c": 24.754}, "sites": [["La", "2a", 0, 0, 0], ["La", "4j", 0.5, 0, 0.1442], ["Ir", "4i", 0, 0, 0.2494], ["Ir", "4j", 0.5, 0, 0.3995], ["Si", "4i", 0, 0, 0.4512], ["Si", "4j", 0.5, 0, 0.3006]], "relaxed_in": "r²SCAN", "starting_structure": "a calculated one, made by putting other elements into a structure from the Materials Project or the Crystallography Open Database and relaxing it with the learned potential PET-OMat"}, "ground_state": {"method": "r²SCAN", "program": "dft", "energy_above_hull_meV_per_atom": 31, "magnetic_order": "none"}, "notes_on_the_results": {"notes": ["The plasma frequency is 3.47 eV along b, 3.07 along a and 1.78 along c, with a root mean square of 2.87. On their own k-mesh, these sums have 0.51 states per eV and atom at the Fermi level.", "The resistivity times λ is 14.8 × 10⁻¹⁶ Ω m² along b, 21.8 along a and 52.5 along c, with a harmonic mean of 22.7."]}, "run_times": {"this_property": ["r²SCAN single point with band energies, 5 runs (11 atoms, 200 k-points): from 8 s (bands at 82 k-points) to 22 s (bands at 320 k-points) on 16 vCPUs (AMD EPYC), summing to 83 s.", "BoltzTraP2, band interpolation and Boltzmann transport, 3 runs (11 atoms, 7 bands): from 4 s (82 irreducible k-points) to 5 s (507 irreducible k-points) on 4 vCPUs (AMD EPYC), summing to 13 s.", "Together these used 23 vCPU-minutes."]}}